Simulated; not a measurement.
{"title": "First ligand exchange, on hydroxylated monoclinic HfO₂(001), with 7.6 bridging OH per nm²: SiCl₄ binds at O–H and loses Cl as HCl", "sort": "first ligand exchange", "process": "Steps of this sort occur in a precursor's half-cycle of atomic layer deposition. These molecules and this surface are one of many combinations that were calculated for comparison, and need not be a working process.", "equation": "O–H* + SiCl₄ → O–SiCl₃* + HCl", "notation": "A star marks what is bound to the surface.", "surface": "hydroxylated monoclinic HfO₂(001), with 7.6 bridging OH per nm²", "molecules": ["SiCl₄, silicon tetrachloride", "HCl, hydrogen chloride"], "series": [{"series": "on several surfaces: SiCl₄ binds at X–H and loses Cl as HCl", "what_changes": "the surface", "here": "hydroxylated monoclinic HfO₂(001), with 7.6 bridging OH per nm²"}, {"series": "on hydroxylated monoclinic HfO₂(001), with 7.6 bridging OH per nm²: MCl₄ binds at O–H and loses Cl as HCl", "what_changes": "the central atom M", "here": "Si"}, {"series": "on hydroxylated monoclinic HfO₂(001), with 7.6 bridging OH per nm²: a precursor of Si binds at O–H and loses Cl as HCl", "what_changes": "the rest of the precursor", "here": "SiCl₄"}, {"series": "on hydroxylated monoclinic HfO₂(001), with 7.6 bridging OH per nm²: SiCl₄ loses one Cl after another, the first as it arrives from the gas", "what_changes": "the number of ligands already lost", "here": 0}], "method": {"slab": "The slab was cut from the bulk crystal, with 4 trilayers, of which the lowest is held. Water was split on it, at places that were sought with the learned potential PET-MAD and ranked in r²SCAN+rVV10. Its back has the same ending, which is held too. The cell has r²SCAN+rVV10's own lattice constants. For this record DFT relaxed all but the 36 held atoms of the slab's 120 (Hf₃₂H₁₆O₇₂), in a periodic cell of 10.18 by 10.37 Å at 90° (1.06 nm²) that is 30 Å high. Any DFT that went into making the slab beforehand, as for its lattice constants, was done in our DFT code, another plane-wave PAW code.", "dft": "Plane-wave PAW DFT in VASP 6.6.1, with a cutoff of 500 eV, the Γ point alone, Gaussian smearing of 0.01 eV and a dipole correction. Each gas is one molecule in a box, at the same cutoff. The PAW datasets are VASP's Cl_h, H_GW, Hf_sv_GW, O_GW_new and Si, whose projectors are applied in real space on slabs. Structures were converged on r²SCAN+rVV10's own forces, to 0.03 eV/Å unless a doubt says otherwise, by our optimiser, in which a learned potential only chooses the next point. Each energy is then a single point from a fresh start, with its total moment held at a whole number. Where a closed shell on a slab had orbitals that polarise easily, or a narrow gap, a start with opposed moments was tried too, and a triplet if that won, if the gap was narrow or, in r²SCAN+rVV10, if one atom had filled and empty levels close together. A molecule with a small gap was tried at other total moments. Other methods began from r²SCAN+rVV10's moments, and on a slab kept an open shell's total. The lowest state is given, and that search can miss a lower one. The values in HSE06-D3(BJ), rev-vdW-DF2 and RPBE are such single points on r²SCAN+rVV10's structures, and not those methods' own minima or saddles. RPBE has no dispersion term, so can put a state that dispersion binds, as it does a large adsorbed molecule, far too high. Short launches in RPBE start each run, seed its spins, and print the charges of r²SCAN+rVV10's orbitals, which they then hold still. Their energies and forces, of which VASP can warn, aren't used.", "search": "Paths were searched with the potential PET-MAD (PET-MAD-S 1.6, learned from r²SCAN without spin), with D3(BJ) added. From 18 choices of reacting atoms it relaxed 221 poses with the bonds half made, tried to climb from 37 of them to saddles, and drove the bonds from 20 other starts, and found 13 paths, repeats included. The choices were of these sorts: at an OH bonded to two Hf, with that group's own hydrogen; at an OH bonded to two Hf, with the proton of a neighbour, an OH bonded to two Hf; at an O atom bonded to two Hf, with the proton of a neighbour, an OH bonded to two Hf. A second learned potential made 137 further searches for saddles and relaxed 200 poses of the adsorbed gas. 7 of the lowest paths were then tried in DFT. Each saddle has a negative curvature in DFT, and was followed down on both sides. A lower path, or another reaction altogether, may exist. Any barrier between the gas and the path's start wasn't searched for in DFT.", "zero_point_terms": "They are harmonic, from the vibrations of 9 atoms at and around the reacting bonds, with all the others held. Each is for r²SCAN+rVV10's own states, and needn't suit a method whose value is between others. DFT's are from central differences of 0.03 Å, which soften the turning of an X–H, so that a free H₂'s or HF's reads up to about 200i cm⁻¹. "}, "known_errors": ["This sort of step missed our check against measurements. Against 4 measured apparent activation energies, of silanes with silica's OH and of water with Al–CH₃, with zero-point terms added, r²SCAN+rVV10 was off by 0.27 eV on average (31% of their mean size), and too low in 2. On the same structures the error was 0.26 eV (30%) in HSE06-D3(BJ), 0.28 eV (33%) in rev-vdW-DF2, 0.48 eV (56%) in RPBE. Of 5 differences over 0.3 eV between those cases, r²SCAN+rVV10 had the right sign in 3, and was off by 0.45 eV (55%) on average. One reference was measured in supercritical CO₂, and one is our slope through two measured rates. No barrier of a metal precursor, or on a nitride, was checked. As a rough test of energies, one molecule's ligand exchanges in r²SCAN+rVV10 released this share of a whole cycle's measured heat, which includes the film's condensation: 72% for Al₂O₃. These checks, and any counts of repeated searches, are from calculations in our DFT code, another code. On our DFT code's structures for 81 cases, VASP's barriers and energies differed from that code's by a mean 0.016 eV in r²SCAN+rVV10 (1.4% of their mean size), by 0.009 eV or less in HSE06-D3(BJ) and RPBE (under 1%), and by 0.031 eV in rev-vdW-DF2 (3%). In the 38 quickest of 64 cases that were repeated whole, r²SCAN+rVV10's values differed by a median 0.013 eV (1%). But three of those searches ended with another path or site, and had values up to fourfold, or 1.5 eV, apart.", "In 97 random steps of this kind, searched with one potential, a second search with twice the tries found a path more than 0.1 eV lower, or one with no barrier, in 16, where barriers averaged 0.9 eV. Three slower ones hadn't ended, and neither search can find a mechanism that wasn't among its routes.", "In our DFT code, a finer k-mesh moved barriers and reaction energies by under 0.01 eV on average (under 1%), and by 0.17 eV at most.", "Energies are electronic ones, extrapolated to no smearing, with no zero-point, thermal or entropy terms and no spin–orbit coupling. They hold for this slab and coverage, and the slab's size wasn't varied for this case."], "doubts": ["Some of these results are doubtful; see the notes after them."], "reacting_bonds": {"site_and_mechanism": "at an OH bonded to two Hf, with that group's own hydrogen", "bonds_to_form": ["H118–Cl123", "Si121–O113"], "bonds_to_break": ["O113–H118", "Si121–Cl123"]}, "outcome": "4 saddles were found on the path.", "values": [{"quantity": "barrier", "definition": "The energy of saddle 2 less that of the adsorbed complex. It's the path's largest rise from a minimum to a later saddle. The path itself starts 1.20 eV above the latter, and no barrier between those two was calculated. In RPBE, another of the path's saddles or minima gives a larger value, which is the one given.", "eV": {"r²SCAN+rVV10": 1.56, "HSE06-D3(BJ)": 1.57, "rev-vdW-DF2": 1.39, "RPBE": 1.29}, "agreement": "The slab's 3 methods with dispersion span 0.18 eV, or 12% of r²SCAN+rVV10's value.", "zero_point_term_to_add_eV": {"r²SCAN+rVV10": 0.02}}, {"quantity": "saddle's energy from the gas", "definition": "The energy of saddle 2 less that of the reactants apart. It's negative where the saddle lies below the gas's level. In RPBE, another of the path's saddles or minima gives a larger value, which is the one given.", "eV": {"r²SCAN+rVV10": -0.15, "HSE06-D3(BJ)": -0.29, "rev-vdW-DF2": -0.06, "RPBE": 1.54}, "agreement": "The slab's 3 methods with dispersion agree on the sign, and span 0.23 eV, or 153% of r²SCAN+rVV10's value. RPBE, without dispersion, has the opposite sign to r²SCAN+rVV10.", "zero_point_term_to_add_eV": {"r²SCAN+rVV10": 0.04}}, {"quantity": "reverse barrier, out of an earlier well", "definition": "The energy of saddle 2 less that of intermediate 3. It's the largest such rise on the way back from the path's end. In RPBE, another of the path's saddles or minima gives a larger value, which is the one given. Intermediate 3 comes before the step's own change is complete, and from the path's end back to it the largest rise is only 0.02 eV in r²SCAN+rVV10.", "eV": {"r²SCAN+rVV10": 0.81, "HSE06-D3(BJ)": 0.84, "rev-vdW-DF2": 0.73, "RPBE": 1.22}, "agreement": "The slab's 3 methods with dispersion span 0.11 eV, or 14% of r²SCAN+rVV10's value.", "zero_point_term_to_add_eV": {"r²SCAN+rVV10": 0.02}}, {"quantity": "largest rise", "definition": "Each method's own largest rise from one state to a later one, between the reactants and the products, among the states that it calculated. In r²SCAN+rVV10 it's from the adsorbed complex to saddle 2.", "eV": {"r²SCAN+rVV10": 1.56, "HSE06-D3(BJ)": 1.57, "rev-vdW-DF2": 1.39, "RPBE": 1.54}, "agreement": "The slab's 3 methods with dispersion span 0.18 eV, or 12% of r²SCAN+rVV10's value.", "zero_point_term_to_add_eV": {"r²SCAN+rVV10": 0.02}}, {"quantity": "adsorption energy", "definition": "The energy of the adsorbed complex less that of the reactants apart. It's negative where the gas binds, before it reacts. Places near the reacting sites were searched, and DFT also began from the lowest pose of a separate search over the whole face.", "eV": {"r²SCAN+rVV10": -1.71, "HSE06-D3(BJ)": -1.86, "rev-vdW-DF2": -1.45, "RPBE": 0.25}, "agreement": "The slab's 3 methods with dispersion agree on the sign, and span 0.41 eV, or 24% of r²SCAN+rVV10's value. RPBE, without dispersion, has the opposite sign to r²SCAN+rVV10.", "zero_point_term_to_add_eV": {"r²SCAN+rVV10": 0.02}}, {"quantity": "reaction energy", "definition": "The energy of the products apart less that of the reactants apart. It's negative where the step releases energy. The surface after was relaxed from this path's end, and may not be in its lowest form.", "eV": {"r²SCAN+rVV10": -0.87, "HSE06-D3(BJ)": -1.01, "rev-vdW-DF2": -0.76, "RPBE": 0.06}, "agreement": "The slab's 3 methods with dispersion agree on the sign, and span 0.25 eV, or 29% of r²SCAN+rVV10's value. RPBE, without dispersion, has the opposite sign to r²SCAN+rVV10.", "zero_point_term_to_add_eV": {"r²SCAN+rVV10": -0.11}}, {"quantity": "reaction energy to the lowest product found", "definition": "The same equation's energy, to the lowest product of a separate search over sites and conformers, which a learned potential proposed and DFT relaxed. No path to that product was calculated. This case's series take this value. Its route or site, before it relaxed: at an OH bonded to two Hf, with the proton of a neighbour, an OH bonded to two Hf. In it O101 is bonded to Si121, Hf95 and Hf99; H109 is bonded to O116; O116 is bonded to H109, Si121, Hf100 and Hf95; Si121 is bonded to O101, O105, O116, Cl122, Cl124 and Cl125. It's the lower of the two in r²SCAN+rVV10, but in RPBE the product of the plain reaction energy lies lower.", "eV": {"r²SCAN+rVV10": -1.26, "HSE06-D3(BJ)": -1.46, "rev-vdW-DF2": -1.13, "RPBE": 0.13}, "agreement": "The slab's 3 methods with dispersion agree on the sign, and span 0.33 eV, or 26% of r²SCAN+rVV10's value. RPBE, without dispersion, has the opposite sign to r²SCAN+rVV10."}, {"quantity": "reaction energy before anything leaves", "definition": "The energy of the path's end less that of the reactants apart.", "eV": {"r²SCAN+rVV10": -0.77, "HSE06-D3(BJ)": -0.9, "rev-vdW-DF2": -0.62, "RPBE": 0.6}, "agreement": "The slab's 3 methods with dispersion agree on the sign, and span 0.28 eV, or 36% of r²SCAN+rVV10's value. RPBE, without dispersion, has the opposite sign to r²SCAN+rVV10.", "zero_point_term_to_add_eV": {"r²SCAN+rVV10": -0.06}}, {"quantity": "desorption energy of what leaves", "definition": "The energy of the products apart less that of the path's end. It includes the surface's relaxation afterwards, and no barrier to it was searched for.", "eV": {"r²SCAN+rVV10": -0.1, "HSE06-D3(BJ)": -0.11, "rev-vdW-DF2": -0.13, "RPBE": -0.53}, "agreement": "The slab's 3 methods with dispersion agree on the sign, and span 0.03 eV. RPBE, without dispersion, has the same sign as r²SCAN+rVV10.", "zero_point_term_to_add_eV": {"r²SCAN+rVV10": -0.05}}], "rate_constants": {"about": "log₁₀ of rates in s⁻¹ over one saddle at one site, by harmonic transition-state theory. Each takes its method's energies, and r²SCAN+rVV10's quantum vibrations of the atoms that the zero-point terms cover, with those under 50 cm⁻¹ raised to that. The spread is that of the methods with dispersion. It isn't the whole error, since tunnelling, other paths, anharmonic motion and the other atoms' entropy are left out. None is given where a barrier is too low for the theory, or from a molecule that the method binds by under 3kT. They haven't been checked against measurements, and aren't rates of growth or etching.", "tables": [{"of": "From the gas over saddle 2. It's for a free site and an ideal gas at 1 Torr, and holds while adsorbed molecules mostly desorb again. None is given where they would mostly fill the site. In RPBE another saddle or minimum gives a larger rise, so there the step is probably slower.", "rates": [{"celsius": 300, "log10_per_second": {"r²SCAN+rVV10": null, "HSE06-D3(BJ)": null, "rev-vdW-DF2": -0.1, "RPBE": -14.0}}, {"celsius": 400, "log10_per_second": {"r²SCAN+rVV10": null, "HSE06-D3(BJ)": null, "rev-vdW-DF2": -0.1, "RPBE": -11.9}}]}, {"of": "From the adsorbed complex over saddle 2. The molecule can desorb instead, so this doesn't rank gases by how readily they react. In RPBE another saddle or minimum gives a larger rise, so there the step is probably slower. ", "rates": [{"celsius": 100, "log10_per_second": {"r²SCAN+rVV10": -8.9, "HSE06-D3(BJ)": -9.1, "rev-vdW-DF2": -6.7, "RPBE": null}, "spread_in_decades": 2.4}, {"celsius": 200, "log10_per_second": {"r²SCAN+rVV10": -4.5, "HSE06-D3(BJ)": -4.6, "rev-vdW-DF2": -2.7, "RPBE": null}, "spread_in_decades": 1.9}, {"celsius": 300, "log10_per_second": {"r²SCAN+rVV10": -1.6, "HSE06-D3(BJ)": -1.6, "rev-vdW-DF2": -0.1, "RPBE": null}, "spread_in_decades": 1.5}, {"celsius": 400, "log10_per_second": {"r²SCAN+rVV10": 0.5, "HSE06-D3(BJ)": 0.4, "rev-vdW-DF2": 1.7, "RPBE": null}, "spread_in_decades": 1.3}]}]}, "notes": ["The first search's path had its top at -0.15 eV from the reactants apart in r²SCAN+rVV10, and a saddle at which none of the step's bonds was clearly changing. So the search was repeated from another seed. That gave a path whose saddles and end reach -0.08 eV, and whose last energy, with any further reactions, is +0.04 eV. It was less sound or not clearly better, so this record gives the first. The first's last energy is -0.87 eV.", "HSE06-D3(BJ)'s exact exchange is on VASP's coarser grid (PRECFOCK = Fast). "], "states": {"about": "All of these are r²SCAN+rVV10's, unless a key names another method. An atom's number is its place in the cell, and a bonded neighbour is any atom within about 1.3 times the sum of the covalent radii, which at a saddle can be a mere contact. Energies count from the surface before the step, with any arriving gas far away. An imaginary wavenumber is from DFT's curvature along a direction that the optimiser's model gave, so its size is roughly a lower limit. Stiff vibrations are the harmonic ones above 1300 cm⁻¹, of the atoms around the reacting bonds alone. A slab's gap and edges are those of the whole thin slab at its k-points, surface states and underside included, so they aren't the material's own. Where a molecule has no bound empty level, its LUMO is a state of its box. The dipole is the whole cell's, and is positive where its positive end is on top. Bader's charges are from VASP's smooth valence density, in basins that critic2 found, and in tests lay up to 0.23 e from those of our DFT code (about 6% of Si's, and 10% of H's). ", "in_order": [{"state": "the surface before the step", "is": "a minimum", "lengths_Å": {"O113–H118": 0.96}, "stiff_vibrations_per_cm": [3817], "bonded_neighbours_Å": {"O113": "H118 0.96, Hf97 2.13, Hf93 2.19", "H118": "O113 0.96"}, "bader_charges_e": {"O113": -1.29, "H118": 0.63}, "gap_eV": {"r²SCAN+rVV10": 4.8, "HSE06-D3(BJ)": 5.94}, "band_edges_from_the_vacuum_eV": {"r²SCAN+rVV10": {"highest_filled": -7.11, "lowest_empty": -2.31}, "HSE06-D3(BJ)": {"highest_filled": -7.85, "lowest_empty": -1.92}}, "dipole_e_Å": -0.01}, {"state": "the arriving gas", "is": "a molecule of SiCl₄", "lengths_Å": {"Si121–Cl123": 2.02}, "bonded_neighbours_Å": {"Si121": "Cl123 2.02, Cl125 2.02, Cl124 2.02, Cl122 2.02", "Cl123": "Si121 2.02"}, "bader_charges_e": {"Si121": 2.91, "Cl123": -0.73}, "homo_lumo_gap_eV": {"r²SCAN+rVV10": 7.12, "HSE06-D3(BJ)": 7.92}}, {"state": "the adsorbed complex", "is": "a minimum off the path, the lowest that was found with the gas whole, which may lie at another site", "energy_eV": -1.71, "lengths_Å": {"Si121–Cl123": 2.28, "Si121–O108": 1.64, "Cl123–Hf97": 2.73}, "stiff_vibrations_per_cm": [3832], "bonded_neighbours_Å": {"Hf97": "O91 2.05, O102 2.08, O85 2.08, O113 2.12, O108 2.18, O84 2.21, Cl123 2.73", "O108": "Si121 1.64, Hf97 2.18, Hf95 2.19", "Si121": "O108 1.64, Cl122 2.06, Cl125 2.06, Cl123 2.28, Cl124 2.35", "Cl123": "Si121 2.28, Hf97 2.73"}, "bader_charges_e": {"Hf97": 2.65, "O108": -1.49, "Si121": 2.93, "Cl123": -0.71, "sum over the atoms from the gas": 0.05}, "gap_eV": {"r²SCAN+rVV10": 4.69, "HSE06-D3(BJ)": 5.8}, "dipole_e_Å": -0.24, "other_bonds_since_the_reactants": "Hf97–Cl123, Hf98–Cl124 and O108–Si121 formed"}, {"state": "the path's start", "is": "a minimum", "energy_eV": -0.51, "lengths_Å": {"H118–Cl123": 2.6, "Si121–O113": 3.51, "O113–H118": 0.96, "Si121–Cl123": 2.03}}, {"state": "saddle 1", "is": "a saddle", "energy_eV": -0.17, "lengths_Å": {"H118–Cl123": 2.31, "Si121–O113": 2.3, "O113–H118": 0.97, "Si121–Cl123": 2.06}, "angles_deg": {"O113–H118–Cl123": 114, "Si121–Cl123–H118": 71, "H118–O113–Si121": 93, "Cl123–Si121–O113": 81}, "stiff_vibrations_per_cm": [3646], "bonded_neighbours_Å": {"O113": "H118 0.97, Hf97 2.17, Hf93 2.39", "H118": "O113 0.97", "Si121": "Cl124 2.03, Cl123 2.06, Cl122 2.07, Cl125 2.10", "Cl123": "Si121 2.06"}, "bader_charges_e": {"O113": -1.33, "H118": 0.63, "Si121": 2.88, "Cl123": -0.72}, "gap_eV": {"r²SCAN+rVV10": 4.75, "HSE06-D3(BJ)": 5.88}, "dipole_e_Å": -0.36, "other_bonds_since_the_reactants": "Hf97–Cl125 formed"}, {"state": "intermediate 1", "is": "a minimum", "energy_eV": -0.28, "lengths_Å": {"H118–Cl123": 2.28, "Si121–O113": 1.88, "O113–H118": 0.98, "Si121–Cl123": 2.11}, "other_bonds_since_the_reactants": "Hf97–Cl125 formed"}, {"state": "saddle 2", "is": "a saddle", "energy_eV": -0.15, "lengths_Å": {"H118–Cl123": 2.5, "Si121–O113": 1.75, "O113–H118": 1.0, "Si121–Cl123": 2.24}, "angles_deg": {"O113–H118–Cl123": 96, "Si121–Cl123–H118": 58, "H118–O113–Si121": 110, "Cl123–Si121–O113": 88}, "stiff_vibrations_per_cm": [3109], "bonded_neighbours_Å": {"O113": "H118 1.00, Si121 1.75, Hf97 2.29, Hf93 2.64", "H118": "O113 1.00", "Si121": "O113 1.75, Cl124 2.03, Cl122 2.08, Cl123 2.24, Cl125 2.26", "Cl123": "Si121 2.24, Hf100 2.88"}, "bader_charges_e": {"O113": -1.45, "H118": 0.65, "Si121": 2.92, "Cl123": -0.72}, "gap_eV": {"r²SCAN+rVV10": 4.52, "HSE06-D3(BJ)": 5.57}, "dipole_e_Å": -0.41, "other_bonds_since_the_reactants": "Hf97–Cl125 and Hf100–Cl123 formed, and Hf93–O113 parted"}, {"state": "intermediate 2", "is": "a minimum", "energy_eV": -0.22, "lengths_Å": {"H118–Cl123": 2.62, "Si121–O113": 1.7, "O113–H118": 1.01, "Si121–Cl123": 2.33}, "other_bonds_since_the_reactants": "Hf97–Cl125 and Hf100–Cl123 formed, and Hf93–O113 parted"}, {"state": "saddle 3", "is": "a saddle", "energy_eV": -0.21, "lengths_Å": {"H118–Cl123": 2.62, "Si121–O113": 1.68, "O113–H118": 1.01, "Si121–Cl123": 2.59}, "angles_deg": {"O113–H118–Cl123": 98, "Si121–Cl123–H118": 52, "H118–O113–Si121": 112, "Cl123–Si121–O113": 84}, "stiff_vibrations_per_cm": [2859], "bonded_neighbours_Å": {"O113": "H118 1.01, Si121 1.68, Hf97 2.33", "H118": "O113 1.01", "Si121": "O113 1.68, Cl124 2.02, Cl122 2.03, Cl125 2.19, Cl123 2.59", "Cl123": "Si121 2.59, Hf100 2.66"}, "bader_charges_e": {"O113": -1.48, "H118": 0.67, "Si121": 2.93, "Cl123": -0.69}, "gap_eV": {"r²SCAN+rVV10": 4.37, "HSE06-D3(BJ)": 5.41}, "dipole_e_Å": -0.28, "other_bonds_since_the_reactants": "Hf97–Cl125 and Hf100–Cl123 formed, and Hf93–O113 parted"}, {"state": "intermediate 3", "is": "a minimum", "energy_eV": -0.96, "lengths_Å": {"H118–Cl123": 2.12, "Si121–O113": 1.65, "O113–H118": 1.01, "Si121–Cl123": 3.98}, "stiff_vibrations_per_cm": [2932], "bonded_neighbours_Å": {"O113": "H118 1.01, Si121 1.65, Hf97 2.44", "H118": "O113 1.01", "Si121": "O113 1.65, Cl122 2.01, Cl124 2.01, Cl125 2.05", "Cl123": "Hf100 2.58"}, "bader_charges_e": {"O113": -1.5, "H118": 0.69, "Si121": 2.99, "Cl123": -0.71}, "gap_eV": {"r²SCAN+rVV10": 4.29, "HSE06-D3(BJ)": 5.3}, "dipole_e_Å": -0.08, "other_bonds_since_the_reactants": "Hf100–Cl123 formed, and Hf93–O113 parted"}, {"state": "saddle 4", "is": "a saddle", "energy_eV": -0.75, "lengths_Å": {"H118–Cl123": 1.44, "Si121–O113": 1.62, "O113–H118": 1.43, "Si121–Cl123": 3.7}, "angles_deg": {"O113–H118–Cl123": 176, "Si121–Cl123–H118": 27, "H118–O113–Si121": 110, "Cl123–Si121–O113": 48}, "imaginary_wavenumber_per_cm": 225, "bonded_neighbours_Å": {"O113": "Si121 1.62, Hf97 2.27", "H118": "Cl123 1.44", "Si121": "O113 1.62, Cl122 2.02, Cl124 2.03, Cl125 2.08", "Cl123": "H118 1.44, Hf100 2.84"}, "bader_charges_e": {"O113": -1.47, "H118": 0.49, "Si121": 2.99, "Cl123": -0.53}, "gap_eV": {"r²SCAN+rVV10": 4.69, "HSE06-D3(BJ)": 5.82}, "dipole_e_Å": -0.22, "other_bonds_since_the_reactants": "Hf100–Cl123 formed, and Hf93–O113 parted"}, {"state": "the path's end", "is": "a minimum", "energy_eV": -0.77, "lengths_Å": {"H118–Cl123": 1.33, "Si121–O113": 1.6, "O113–H118": 1.81, "Si121–Cl123": 3.83}, "stiff_vibrations_per_cm": [2291], "bonded_neighbours_Å": {"O113": "Si121 1.60, Hf97 2.22", "H118": "Cl123 1.33", "Si121": "O113 1.60, Cl122 2.03, Cl124 2.03, Cl125 2.09", "Cl123": "H118 1.33, Hf100 2.90"}, "bader_charges_e": {"O113": -1.5, "H118": 0.42, "Si121": 2.99, "Cl123": -0.41}, "gap_eV": {"r²SCAN+rVV10": 4.73, "HSE06-D3(BJ)": 5.87}, "dipole_e_Å": -0.21, "other_bonds_since_the_reactants": "Hf100–Cl123 formed, and Hf93–O113 parted"}, {"state": "the surface after the step", "is": "a minimum", "lengths_Å": {"Si121–O113": 1.6}, "bonded_neighbours_Å": {"O113": "Si121 1.60, Hf97 2.18, Hf93 2.24", "Si121": "O113 1.60, Cl124 2.02, Cl125 2.05, Cl122 2.06"}, "bader_charges_e": {"O113": -1.51, "Si121": 3.0}, "gap_eV": {"r²SCAN+rVV10": 4.78, "HSE06-D3(BJ)": 5.91}, "band_edges_from_the_vacuum_eV": {"r²SCAN+rVV10": {"highest_filled": -7.34, "lowest_empty": -2.57}, "HSE06-D3(BJ)": {"highest_filled": -8.12, "lowest_empty": -2.2}}, "dipole_e_Å": -0.16}, {"state": "the leaving gas", "is": "a molecule of HCl", "lengths_Å": {"H118–Cl123": 1.28}, "stiff_vibrations_per_cm": [2974], "bonded_neighbours_Å": {"H118": "Cl123 1.28", "Cl123": "H118 1.28"}, "bader_charges_e": {"H118": 0.29, "Cl123": -0.29}, "homo_lumo_gap_eV": {"r²SCAN+rVV10": 7.8, "HSE06-D3(BJ)": 8.31}}]}, "structures": {"about": "Positions in Å of the reacting groups and the atoms that hold them, with the vacuum along +z. The slab is periodic in its plane, so two bonded atoms may be printed a cell apart. The minima and saddles are r²SCAN+rVV10's.", "the path's start": "Hf93 6.76 7.95 15.53; Hf97 8.83 10.59 15.79; Hf100 8.83 5.40 15.78; O113 8.02 9.03 16.98; H118 8.56 8.36 17.40; Si121 9.19 10.16 20.10; Cl122 9.78 10.62 21.97; Cl123 9.92 8.33 19.62; Cl124 7.18 10.18 20.00; Cl125 9.99 11.54 18.83", "saddle 1": "Hf93 6.74 7.95 15.53; Hf97 8.85 10.64 15.81; Hf100 8.83 5.39 15.78; O113 8.18 9.02 17.10; H118 8.81 8.29 17.05; Si121 8.60 9.41 19.33; Cl122 9.03 9.80 21.32; Cl123 9.66 7.66 19.11; Cl124 6.57 9.39 19.43; Cl125 9.60 11.08 18.56", "saddle 2": "Hf93 6.66 7.90 15.45; Hf97 8.89 10.67 15.84; Hf100 8.81 5.43 15.86; O113 8.59 8.74 17.04; H118 9.17 8.12 16.52; Si121 9.01 8.66 18.74; Cl122 10.32 8.66 20.37; Cl123 9.64 6.54 18.39; Cl124 7.14 8.63 19.55; Cl125 9.52 10.85 18.47", "saddle 3": "Hf93 6.64 7.89 15.42; Hf97 8.90 10.66 15.84; Hf100 8.81 5.44 15.91; O113 8.71 8.71 17.11; H118 9.22 8.05 16.53; Si121 9.28 8.74 18.69; Cl122 11.16 8.55 19.44; Cl123 9.55 6.19 18.35; Cl124 7.78 8.48 20.01; Cl125 9.41 10.92 18.59", "saddle 4": "Hf93 6.65 7.91 15.44; Hf97 8.90 10.61 15.83; Hf100 8.82 5.48 15.89; O113 8.39 9.26 17.58; H118 9.08 8.03 17.83; Si121 8.28 10.11 18.96; Cl122 8.92 9.06 20.56; Cl123 9.83 6.85 18.16; Cl124 6.43 10.78 19.45; Cl125 9.63 11.68 18.77", "the path's end": "Hf93 6.67 7.93 15.47; Hf97 8.88 10.61 15.84; Hf100 8.82 5.46 15.86; O113 8.27 9.27 17.49; H118 9.11 7.73 17.93; Si121 8.17 10.07 18.88; Cl122 8.74 8.96 20.48; Cl123 9.85 6.68 18.28; Cl124 6.34 10.81 19.40; Cl125 9.59 11.60 18.77"}, "notes_on_the_results": {"doubts": ["The path's start lies 1.20 eV above the adsorbed complex. No path up to it was converged, so a higher saddle may lie there. Or a much easier way may start from that complex.", "The products apart lie below the path's end, so the surface or the molecule has rearranged, and the desorption energy is no plain binding energy.", "At saddle 2 none of the step's own bonds is clearly forming or breaking: each is either well beyond a bond's length or little changed by the unstable mode, in which Cl122 moves most. So it's either a very loose saddle or that of another motion on the way, such as a group's turning. Values that rest on it are this path's, and a better path may lie lower."]}, "run_times": ["search for the step's paths with the learned potential PET-MAD and D3(BJ), 2 runs (125 atoms): 9,509 to 11,834 s each on 16 vCPUs (AMD EPYC, Intel Xeon).", "first guesses at the step's saddles with the learned potential PET-MAD and D3(BJ), 2 runs (125 atoms): 498 to 586 s each on 16 vCPUs (AMD EPYC).", "searches for saddles and their ends with a learned potential, and not DFT, 5 runs (125 atoms): 27 to 478 s each on one shared H100.", "turning groups about their bonds, with no energies: 3 s on 4 vCPUs (Intel Xeon).", "relaxations with a learned potential, and not DFT, 3 runs (123 to 125 atoms): 20 to 43 s each on one shared H100.", "checks of the proposed structures with the learned potential PET-MAD and D3(BJ), 3 runs (125 atoms): 35 to 325 s each on 8 vCPUs (AMD EPYC).", "r²SCAN+rVV10 relaxation in VASP, with the learned potential PET-MAD choosing the steps, 11 runs (120 to 125 atoms): 541 to 1,694 s each on 32 vCPUs (AMD EPYC, Intel Xeon).", "r²SCAN+rVV10 single point in VASP, after a rough start in RPBE, 28 runs (120 to 125 atoms): 296 to 538 s each on 32 vCPUs (AMD EPYC, Intel Xeon).", "r²SCAN+rVV10 relaxation of a molecule in VASP, with the learned potential PET-MAD choosing the steps, 3 runs (2 to 5 atoms): 59 to 163 s each on 8 vCPUs (AMD EPYC, Intel Xeon).", "r²SCAN+rVV10 single point of a molecule in VASP, after a rough start in RPBE, 3 runs (2 to 5 atoms): 75 to 91 s each on 8 vCPUs (AMD EPYC, Intel Xeon).", "r²SCAN+rVV10 search for saddles and their ends in VASP, with the learned potential PET-MAD choosing the steps, 3 runs (125 atoms): 9,725 to 75,886 s each on 32 vCPUs (AMD EPYC, Intel Xeon).", "search for the lowest product with the learned potential PET-MAD and D3(BJ) (125 atoms): 499 s on 16 vCPUs (AMD EPYC).", "relaxations with the learned potential PET-MAD and D3(BJ) (123 atoms): 164 s on 16 vCPUs (Intel Xeon).", "rev-vdW-DF2 single point in VASP, after a rough start in RPBE, 16 runs (120 to 125 atoms): 239 to 522 s each on 16 vCPUs (AMD EPYC, Intel Xeon).", "RPBE single point in VASP, after a rough start in RPBE, 16 runs (120 to 125 atoms): 163 to 337 s each on 16 vCPUs (AMD EPYC, Intel Xeon).", "HSE06-D3(BJ) single point in VASP, after a rough start in RPBE, 16 runs (120 to 125 atoms): 706 to 1,828 s each on 32 vCPUs (AMD EPYC, Intel Xeon).", "rev-vdW-DF2 single point of a molecule in VASP, after a rough start in RPBE, 3 runs (2 to 5 atoms): 33 to 49 s each on 8 vCPUs (AMD EPYC, Intel Xeon).", "RPBE single point of a molecule in VASP, after a rough start in RPBE, 3 runs (2 to 5 atoms): 13 to 23 s each on 8 vCPUs (AMD EPYC, Intel Xeon).", "HSE06-D3(BJ) single point of a molecule in VASP, after a rough start in RPBE, 3 runs (2 to 5 atoms): 20 to 42 s each on 8 vCPUs (AMD EPYC, Intel Xeon).", "r²SCAN+rVV10 force constants by finite differences in VASP, 17 runs (120 to 125 atoms): 2,743 to 8,863 s each on 32 vCPUs (AMD EPYC, Intel Xeon).", "r²SCAN+rVV10 force constants by finite differences in VASP, 3 runs (2 to 5 atoms): 241 to 1,068 s each on 8 vCPUs (AMD EPYC, Intel Xeon)."]}